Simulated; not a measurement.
{"material": "amorphous Dy₀.₈Zn₀.₂O₁.₄ on InP", "family": "amorphous insulators on silicon, germanium and other cubic channels", "design": {"channel": "InP", "host": "Dy", "guest": "Zn", "share": 0.2, "nitrogen": 0}, "what": "one periodic stack of amorphous Dy₀.₈Zn₀.₂O₁.₄ and InP(001), with two interfaces", "formula": "Dy48In48Zn12O96P40", "method": "A stack is periodic, with two abrupt interfaces on InP(001), and has no native oxide, interlayer, hydrogen or fixed charge. Both of the channel's faces end in In. The insulator has just enough extra anions to take the electrons of the faces' cut bonds. The insulator was melted and quenched between the faces by the learned potential PET-MAD, with every mass set to 25 u, under restraints that keep the channel whole, its back bonds free of anions, the anions apart and the film unpolarised. Then r²SCAN relaxed it for up to about eight steps at one k-point, with the channel's inner planes held, and lined up the two sides by the potentials at their atoms. The insulator's edges are medians over 6 cells of the glass alone, which PET-MAD quenched and r²SCAN relaxed. They are from PBE0 with 1/ε∞ of exact exchange, in one snapshot of PET-MAD's zero-point and 300 K vibrations. The channel's edges are HSE06's at r²SCAN's lattice, with the valence edge raised as spin–orbit coupling raises r²SCAN's. The code is our DFT code, but for the channel's lattice and spin–orbit shift and the glass's ε∞, which are VASP's.", "check_against_measurements": {"summary": "This method failed its check, against internal photoemission from one group on 12 channels and photoemission from seven groups on silicon. Between channels, a change in the insulator's conduction edge over the channel's valence edge was 0.68 eV off (root mean square), where 0.5 was allowed and predicting no change gives 0.70. A change of insulator was 0.69 eV off for electrons, against 0.64, and 0.87 for holes, against 0.92. Without silica, both were about twice as far off as predicting no change. Against internal photoemission, the conduction edges of insulators other than silica lay 0.5 eV too low on silicon, on average, and 0.5 eV too high on germanium. Barriers for holes were 0.7 eV too high on average, and Al₂O₃'s and HfO₂'s on silicon 0.9 to 2.3 eV too high. Nine of the alloy channels weren't compared, SiGe among them. The channel's gap, which the barrier for electrons subtracts, is unchecked, as are the density, the permittivity and the bonds.", "properties": {}}, "known_limit": "Where our DFT code holds a lanthanide's 4f shell in the core, it uses pslibrary's PAW files with an added f projector. That projector was set by agreement with VASP, so a repeat in VASP isn't wholly independent.", "caveats": ["The potential feels no long-range field, and it sets where the ions near the interface end up, and so the interface's dipole. Melting eight pairs again in r²SCAN moved their mean barriers by up to 0.7 eV, and the standard errors leave that out.", "A stack has a gap if r²SCAN gives it over 0.3 eV at its one k-point. The others are averaged in, and the mean is unsound if they are the majority.", "The learned potential treated Dy as Y. DFT has Dy with its 4f shell in the core, so the edges leave out any 4f levels.", "By our own rule, a cell is partly crystallised if its cations' strongest Bragg peak is over half a perfect crystal's. Glassy ones have 0.15 to 0.4 of it, and some lie between.", "The hybrid's gaps of these glasses can miss those of real films by about 2 eV either way. Silica's is 9.9 eV against a measured 8.9 (Afanas'ev and Stesmans, 2000)."], "this_stack": {"electron_barrier_ev": 2.164, "hole_barrier_ev": 1.597, "r2scan_gap_at_one_k_point_ev": 1.63}, "mean_of_all_stacks": {"electron_barrier_ev": 1.962, "hole_barrier_ev": 1.799, "percent_with_a_gap": 100.0}, "partly_crystallised": false, "strongest_bragg_peak_of_the_cations": 0.375, "mean_atom_of_the_channel_faces": {"bonds_to_insulator_anions": 2.125, "bonds_to_insulator_cations": 0.125, "bonds_along_the_face": 0.0, "share_with_under_four_bonds": 0.0}, "largest_force_left_ev_angstrom": 0.068, "quench_ps": 13.8, "structure_from_learned_potential": {"lattice_angstrom": [[11.81, 0.0, 0.0], [0.0, 11.81, 0.0], [0.0, 0.0, 33.162]], "sites_fractional": [["In", 0.0007, 0.9705, 0.4586], ["In", 0.2808, 0.2575, 0.4472], ["In", 0.0043, 0.484, 0.4415], ["In", 0.2771, 0.7757, 0.443], ["In", 0.5124, 0.0022, 0.44], ["In", 0.7612, 0.2827, 0.4533], ["In", 0.4936, 0.5016, 0.4457], ["In", 0.7734, 0.7432, 0.4392], ["P", 0.136, 0.3589, 0.4012], ["P", 0.3842, 0.1272, 0.3987], ["P", 0.1277, 0.8821, 0.4038], ["P", 0.3712, 0.6248, 0.399], ["P", 0.6281, 0.3827, 0.4022], ["P", 0.878, 0.1246, 0.4132], ["P", 0.6369, 0.8683, 0.3998], ["P", 0.8928, 0.6166, 0.3966], ["In", 0.9964, 0.2415, 0.3591], ["In", 0.2517, 0.0042, 0.3561], ["In", 0.0084, 0.7563, 0.3555], ["In", 0.2478, 0.4973, 0.3558], ["In", 0.5061, 0.2565, 0.3554], ["In", 0.7584, 0.0063, 0.3589], ["In", 0.501, 0.75, 0.3559], ["In", 0.7517, 0.5014, 0.3549], ["P", 0.125, 0.125, 0.3116], ["P", 0.375, 0.375, 0.3116], ["P", 0.125, 0.625, 0.3116], ["P", 0.375, 0.875, 0.3116], ["P", 0.625, 0.125, 0.3116], ["P", 0.875, 0.375, 0.3116], ["P", 0.625, 0.625, 0.3116], ["P", 0.875, 0.875, 0.3116], ["In", 0.0, 0.0, 0.2671], ["In", 0.25, 0.25, 0.2671], ["In", 0.0, 0.5, 0.2671], ["In", 0.25, 0.75, 0.2671], ["In", 0.5, 0.0, 0.2671], ["In", 0.75, 0.25, 0.2671], ["In", 0.5, 0.5, 0.2671], ["In", 0.75, 0.75, 0.2671], ["P", 0.125, 0.375, 0.2226], ["P", 0.375, 0.125, 0.2226], ["P", 0.125, 0.875, 0.2226], ["P", 0.375, 0.625, 0.2226], ["P", 0.625, 0.375, 0.2226], ["P", 0.875, 0.125, 0.2226], ["P", 0.625, 0.875, 0.2226], ["P", 0.875, 0.625, 0.2226], ["In", 0.0, 0.25, 0.1781], ["In", 0.25, 0.0, 0.1781], ["In", 0.0, 0.75, 0.1781], ["In", 0.25, 0.5, 0.1781], ["In", 0.5, 0.25, 0.1781], ["In", 0.75, 0.0, 0.1781], ["In", 0.5, 0.75, 0.1781], ["In", 0.75, 0.5, 0.1781], ["P", 0.125, 0.125, 0.1335], ["P", 0.375, 0.375, 0.1335], ["P", 0.125, 0.625, 0.1335], ["P", 0.375, 0.875, 0.1335], ["P", 0.625, 0.125, 0.1335], ["P", 0.875, 0.375, 0.1335], ["P", 0.625, 0.625, 0.1335], ["P", 0.875, 0.875, 0.1335], ["In", 0.9967, 0.0004, 0.0855], ["In", 0.2523, 0.248, 0.0868], ["In", 0.0018, 0.5, 0.0878], ["In", 0.2466, 0.7533, 0.0868], ["In", 0.4911, 0.0097, 0.0893], ["In", 0.7514, 0.2486, 0.0902], ["In", 0.4967, 0.5059, 0.0899], ["In", 0.7584, 0.7449, 0.0867], ["P", 0.1334, 0.38, 0.0415], ["P", 0.3815, 0.1352, 0.0392], ["P", 0.1213, 0.8737, 0.0351], ["P", 0.3763, 0.6284, 0.0429], ["P", 0.629, 0.3815, 0.0499], ["P", 0.8694, 0.131, 0.0401], ["P", 0.6236, 0.8836, 0.0481], ["P", 0.8834, 0.6179, 0.0391], ["In", 0.9932, 0.2732, 0.9989], ["In", 0.2665, 0.9926, 0.9959], ["In", 0.0379, 0.7068, 0.9904], ["In", 0.2678, 0.4949, 0.994], ["In", 0.5094, 0.2921, 0.9948], ["In", 0.7029, 0.0337, 0.0012], ["In", 0.4944, 0.7716, 0.0039], ["In", 0.7569, 0.4683, 0.9963], ["Dy", 0.7584, 0.816, 0.6869], ["O", 0.2933, 0.8163, 0.608], ["Zn", 0.6051, 0.3104, 0.7752], ["Zn", 0.5138, 0.7099, 0.6764], ["O", 0.8438, 0.1378, 0.9001], ["Dy", 0.0191, 0.7928, 0.8761], ["O", 0.0324, 0.1691, 0.9512], ["O", 0.8294, 0.4834, 0.7006], ["Dy", 0.4649, 0.0557, 0.8277], ["Dy", 0.9993, 0.2699, 0.8954], ["O", 0.8703, 0.8613, 0.4717], ["Dy", 0.9337, 0.0183, 0.9377], ["O", 0.4739, 0.6044, 0.4941], ["Dy", 0.9224, 0.5226, 0.9176], ["Dy", 0.4779, 0.8874, 0.6179], ["O", 0.398, 0.4065, 0.9657], ["O", 0.3041, 0.1733, 0.5036], ["O", 0.0236, 0.2316, 0.5511], ["Dy", 0.0288, 0.5854, 0.5967], ["O", 0.4357, 0.9301, 0.8811], ["O", 0.2014, 0.599, 0.8008], ["O", 0.2164, 0.753, 0.878], ["O", 0.189, 0.6252, 0.5702], ["O", 0.6754, 0.1564, 0.6627], ["O", 0.8611, 0.938, 0.5738], ["Dy", 0.9785, 0.6011, 0.6918], ["Dy", 0.5402, 0.063, 0.6957], ["O", 0.1731, 0.2555, 0.7502], ["O", 0.8157, 0.6157, 0.807], ["Dy", 0.0236, 0.0947, 0.6874], ["O", 0.3878, 0.5917, 0.9036], ["O", 0.3816, 0.6199, 0.6905], ["O", 0.3787, 0.1638, 0.8782], ["O", 0.6311, 0.3808, 0.9569], ["Zn", 0.1949, 0.23, 0.5454], ["O", 0.8844, 0.3775, 0.9658], ["O", 0.0193, 0.6022, 0.867], ["O", 0.0503, 0.7771, 0.8099], ["Dy", 0.7864, 0.0581, 0.7492], ["O", 0.7802, 0.9287, 0.9599], ["Dy", 0.8148, 0.7986, 0.5301], ["Zn", 0.6018, 0.0116, 0.5363], ["O", 0.8824, 0.6863, 0.6389], ["O", 0.3211, 0.4216, 0.7389], ["O", 0.7, 0.5686, 0.5758], ["O", 0.6679, 0.8973, 0.6362], ["O", 0.9799, 0.7319, 0.5584], ["Dy", 0.3134, 0.6252, 0.6219], ["Dy", 0.7, 0.2701, 0.9088], ["Dy", 0.5154, 0.8518, 0.7577], ["O", 0.6502, 0.181, 0.7423], ["Zn", 0.0364, 0.387, 0.5261], ["O", 0.5888, 0.4077, 0.8766], ["Dy", 0.1623, 0.3875, 0.6884], ["O", 0.1468, 0.8076, 0.7242], ["Dy", 0.7585, 0.3007, 0.6999], ["O", 0.4146, 0.8724, 0.4624], ["Dy", 0.2791, 0.5387, 0.5181], ["Dy", 0.9943, 0.5901, 0.8025], ["Zn", 0.9303, 0.8182, 0.6086], ["O", 0.2134, 0.0255, 0.6835], ["Dy", 0.7455, 0.762, 0.9286], ["O", 0.3882, 0.379, 0.4751], ["O", 0.434, 0.2632, 0.5769], ["O", 0.2784, 0.0628, 0.9402], ["O", 0.6104, 0.1317, 0.8729], ["Dy", 0.4598, 0.0592, 0.9256], ["O", 0.2181, 0.0947, 0.5805], ["O", 0.9435, 0.7236, 0.9363], ["O", 0.5582, 0.1023, 0.488], ["O", 0.0613, 0.9586, 0.8981], ["O", 0.834, 0.9261, 0.7938], ["Dy", 0.7214, 0.7736, 0.8221], ["O", 0.2695, 0.4124, 0.849], ["Zn", 0.23, 0.7555, 0.8202], ["Dy", 0.7615, 0.0436, 0.617], ["O", 0.9277, 0.4537, 0.565], ["Dy", 0.559, 0.5398, 0.9244], ["O", 0.3958, 0.5255, 0.5701], ["O", 0.8184, 0.862, 0.876], ["O", 0.6155, 0.7082, 0.7715], ["O", 0.2687, 0.7341, 0.5042], ["O", 0.6028, 0.9347, 0.8129], ["O", 0.7694, 0.6457, 0.4916], ["O", 0.3903, 0.8805, 0.9701], ["Dy", 0.1821, 0.8496, 0.6584], ["Zn", 0.7027, 0.5123, 0.8461], ["O", 0.121, 0.236, 0.6547], ["O", 0.5631, 0.4407, 0.6345], ["O", 0.9323, 0.1226, 0.626], ["O", 0.4637, 0.2581, 0.8014], ["Zn", 0.5437, 0.5593, 0.5867], ["O", 0.0234, 0.4555, 0.6473], ["Dy", 0.736, 0.528, 0.6401], ["Dy", 0.4961, 0.2591, 0.5145], ["Dy", 0.7757, 0.4868, 0.5242], ["O", 0.659, 0.937, 0.7241], ["Dy", 0.2035, 0.5491, 0.8894], ["O", 0.2048, 0.3877, 0.5539], ["O", 0.751, 0.5788, 0.9467], ["O", 0.6091, 0.4134, 0.725], ["Dy", 0.9768, 0.8596, 0.7568], ["O", 0.6598, 0.3468, 0.5023], ["O", 0.8427, 0.1692, 0.8083], ["Zn", 0.3317, 0.0472, 0.5412], ["O", 0.4577, 0.863, 0.6888], ["O", 0.5567, 0.7272, 0.947], ["Dy", 0.958, 0.308, 0.6127], ["O", 0.0812, 0.957, 0.5149], ["O", 0.4411, 0.9396, 0.5522], ["O", 0.4578, 0.0663, 0.6354], ["O", 0.6612, 0.6509, 0.6861], ["O", 0.0643, 0.0288, 0.755], ["Dy", 0.2517, 0.6541, 0.7374], ["O", 0.3323, 0.7972, 0.7754], ["O", 0.138, 0.6639, 0.6537], ["O", 0.7145, 0.4147, 0.7977], ["O", 0.108, 0.4984, 0.4903], ["O", 0.2766, 0.0181, 0.8165], ["O", 0.6522, 0.1295, 0.5727], ["Dy", 0.2445, 0.9607, 0.7544], ["O", 0.6678, 0.655, 0.8741], ["Dy", 0.3575, 0.2286, 0.7482], ["O", 0.4932, 0.6985, 0.6154], ["O", 0.101, 0.5259, 0.7338], ["O", 0.0791, 0.4231, 0.9144], ["O", 0.4201, 0.0444, 0.7512], ["Dy", 0.0262, 0.1889, 0.7872], ["O", 0.889, 0.3898, 0.4763], ["Dy", 0.2094, 0.0607, 0.8762], ["O", 0.0041, 0.389, 0.8029], ["Dy", 0.4252, 0.3309, 0.8605], ["O", 0.84, 0.3825, 0.8781], ["Dy", 0.4528, 0.4414, 0.6902], ["Dy", 0.3826, 0.7772, 0.9114], ["O", 0.7799, 0.3413, 0.6322], ["O", 0.2976, 0.4323, 0.646], ["O", 0.8805, 0.7124, 0.7316], ["Dy", 0.0245, 0.05, 0.5709], ["O", 0.093, 0.183, 0.8494], ["O", 0.4178, 0.2409, 0.6869], ["Dy", 0.1589, 0.8038, 0.5533], ["Dy", 0.5848, 0.2547, 0.6171], ["Dy", 0.7638, 0.0365, 0.8493], ["O", 0.9053, 0.1995, 0.723], ["Zn", 0.8471, 0.3385, 0.8186], ["Dy", 0.4747, 0.7792, 0.5143], ["O", 0.6407, 0.8576, 0.5229], ["O", 0.5973, 0.1427, 0.9662], ["Zn", 0.3328, 0.3836, 0.5919], ["O", 0.0714, 0.9022, 0.6108], ["Dy", 0.7182, 0.5654, 0.748], ["Dy", 0.1924, 0.4177, 0.7901], ["O", 0.1667, 0.6114, 0.9618], ["O", 0.8928, 0.9527, 0.699], ["Dy", 0.2931, 0.1471, 0.6407]]}, "structure_after_r2scan": {"lattice_angstrom": [[11.81, 0.0, 0.0], [0.0, 11.81, 0.0], [0.0, 0.0, 33.162]], "sites_fractional": [["In", 0.9924, 0.9681, 0.4598], ["In", 0.2754, 0.2543, 0.4489], ["In", 0.9959, 0.4823, 0.4428], ["In", 0.2706, 0.7721, 0.4445], ["In", 0.5055, 0.9995, 0.4415], ["In", 0.7529, 0.2845, 0.4547], ["In", 0.4856, 0.4977, 0.4487], ["In", 0.7666, 0.7396, 0.4403], ["P", 0.1314, 0.3583, 0.4026], ["P", 0.3803, 0.1266, 0.3993], ["P", 0.1235, 0.882, 0.4048], ["P", 0.3675, 0.6224, 0.4002], ["P", 0.6235, 0.3845, 0.4032], ["P", 0.8725, 0.1246, 0.4145], ["P", 0.6322, 0.8678, 0.4007], ["P", 0.8887, 0.6167, 0.3972], ["In", 0.994, 0.24, 0.3599], ["In", 0.2496, 0.0021, 0.3566], ["In", 0.0069, 0.755, 0.356], ["In", 0.2455, 0.4949, 0.3565], ["In", 0.5046, 0.2552, 0.3562], ["In", 0.7561, 0.0044, 0.3597], ["In", 0.498, 0.7476, 0.3567], ["In", 0.7494, 0.4998, 0.3554], ["P", 0.125, 0.125, 0.3116], ["P", 0.375, 0.375, 0.3116], ["P", 0.125, 0.625, 0.3116], ["P", 0.375, 0.875, 0.3116], ["P", 0.625, 0.125, 0.3116], ["P", 0.875, 0.375, 0.3116], ["P", 0.625, 0.625, 0.3116], ["P", 0.875, 0.875, 0.3116], ["In", 0.0, 0.0, 0.2671], ["In", 0.25, 0.25, 0.2671], ["In", 0.0, 0.5, 0.2671], ["In", 0.25, 0.75, 0.2671], ["In", 0.5, 0.0, 0.2671], ["In", 0.75, 0.25, 0.2671], ["In", 0.5, 0.5, 0.2671], ["In", 0.75, 0.75, 0.2671], ["P", 0.125, 0.375, 0.2226], ["P", 0.375, 0.125, 0.2226], ["P", 0.125, 0.875, 0.2226], ["P", 0.375, 0.625, 0.2226], ["P", 0.625, 0.375, 0.2226], ["P", 0.875, 0.125, 0.2226], ["P", 0.625, 0.875, 0.2226], ["P", 0.875, 0.625, 0.2226], ["In", 0.0, 0.25, 0.1781], ["In", 0.25, 0.0, 0.1781], ["In", 0.0, 0.75, 0.1781], ["In", 0.25, 0.5, 0.1781], ["In", 0.5, 0.25, 0.1781], ["In", 0.75, 0.0, 0.1781], ["In", 0.5, 0.75, 0.1781], ["In", 0.75, 0.5, 0.1781], ["P", 0.125, 0.125, 0.1335], ["P", 0.375, 0.375, 0.1335], ["P", 0.125, 0.625, 0.1335], ["P", 0.375, 0.875, 0.1335], ["P", 0.625, 0.125, 0.1335], ["P", 0.875, 0.375, 0.1335], ["P", 0.625, 0.625, 0.1335], ["P", 0.875, 0.875, 0.1335], ["In", 0.9945, 0.0008, 0.085], ["In", 0.2504, 0.2495, 0.0868], ["In", 0.0011, 0.5003, 0.0871], ["In", 0.244, 0.7547, 0.0868], ["In", 0.4903, 0.0099, 0.0893], ["In", 0.7515, 0.2484, 0.0902], ["In", 0.4943, 0.5074, 0.0901], ["In", 0.7583, 0.7451, 0.0868], ["P", 0.1326, 0.3804, 0.0408], ["P", 0.3782, 0.1352, 0.0396], ["P", 0.1159, 0.8709, 0.0357], ["P", 0.3724, 0.6288, 0.0432], ["P", 0.6228, 0.3779, 0.0513], ["P", 0.8657, 0.1307, 0.0396], ["P", 0.6212, 0.8821, 0.0487], ["P", 0.8771, 0.6153, 0.0394], ["In", 0.9901, 0.274, 0.9982], ["In", 0.2597, 0.9927, 0.9973], ["In", 0.0288, 0.7029, 0.9904], ["In", 0.2647, 0.4989, 0.9928], ["In", 0.505, 0.2871, 0.9957], ["In", 0.6958, 0.0321, 0.0012], ["In", 0.4887, 0.7736, 0.0043], ["In", 0.7473, 0.4637, 0.9975], ["Dy", 0.7413, 0.8092, 0.6873], ["O", 0.2756, 0.8129, 0.6099], ["Zn", 0.5871, 0.3032, 0.7762], ["Zn", 0.4944, 0.7063, 0.678], ["O", 0.8289, 0.1344, 0.8998], ["Dy", 0.001, 0.7876, 0.8772], ["O", 0.0196, 0.1691, 0.9497], ["O", 0.8125, 0.4793, 0.703], ["Dy", 0.4465, 0.0492, 0.8281], ["Dy", 0.9849, 0.2684, 0.8946], ["O", 0.8601, 0.8607, 0.4724], ["Dy", 0.9199, 0.0177, 0.9375], ["O", 0.4575, 0.6009, 0.4968], ["Dy", 0.9072, 0.519, 0.9186], ["Dy", 0.46, 0.8838, 0.6196], ["O", 0.3997, 0.4111, 0.9676], ["O", 0.2886, 0.1705, 0.5053], ["O", 0.006, 0.2283, 0.5525], ["Dy", 0.0125, 0.5845, 0.5984], ["O", 0.4199, 0.9233, 0.8821], ["O", 0.1861, 0.5905, 0.8053], ["O", 0.199, 0.7495, 0.88], ["O", 0.1731, 0.6234, 0.5711], ["O", 0.6574, 0.1505, 0.6655], ["O", 0.8434, 0.9386, 0.5753], ["Dy", 0.9594, 0.5977, 0.6935], ["Dy", 0.5255, 0.0492, 0.6979], ["O", 0.159, 0.2484, 0.7517], ["O", 0.7992, 0.6075, 0.808], ["Dy", 0.0047, 0.0876, 0.6884], ["O", 0.3715, 0.5874, 0.906], ["O", 0.3597, 0.6188, 0.692], ["O", 0.3639, 0.1568, 0.8786], ["O", 0.625, 0.3728, 0.9574], ["Zn", 0.1766, 0.2264, 0.5461], ["O", 0.8801, 0.3811, 0.9678], ["O", 0.0021, 0.5972, 0.8677], ["O", 0.0332, 0.7701, 0.8108], ["Dy", 0.7695, 0.0509, 0.7505], ["O", 0.7691, 0.9249, 0.96], ["Dy", 0.804, 0.8012, 0.5305], ["Zn", 0.5831, 0.0097, 0.5385], ["O", 0.8621, 0.6856, 0.641], ["O", 0.302, 0.4193, 0.7399], ["O", 0.6829, 0.5606, 0.578], ["O", 0.6467, 0.9005, 0.6387], ["O", 0.965, 0.7327, 0.5609], ["Dy", 0.2956, 0.6214, 0.6234], ["Dy", 0.6842, 0.2644, 0.9079], ["Dy", 0.4988, 0.8425, 0.7604], ["O", 0.631, 0.1716, 0.7444], ["Zn", 0.021, 0.3864, 0.5275], ["O", 0.573, 0.403, 0.8778], ["Dy", 0.1444, 0.3854, 0.6902], ["O", 0.1284, 0.7989, 0.726], ["Dy", 0.742, 0.2949, 0.7018], ["O", 0.4108, 0.8659, 0.463], ["Dy", 0.265, 0.5385, 0.5196], ["Dy", 0.9784, 0.5825, 0.8035], ["Zn", 0.913, 0.818, 0.6106], ["O", 0.1956, 0.0207, 0.6853], ["Dy", 0.7314, 0.756, 0.9298], ["O", 0.3817, 0.3739, 0.4774], ["O", 0.4056, 0.2535, 0.5791], ["O", 0.2663, 0.0605, 0.9412], ["O", 0.5928, 0.1246, 0.8736], ["Dy", 0.4478, 0.0532, 0.9258], ["O", 0.1993, 0.0901, 0.582], ["O", 0.9297, 0.7163, 0.9372], ["O", 0.5424, 0.1003, 0.4903], ["O", 0.0471, 0.9527, 0.8994], ["O", 0.8173, 0.92, 0.7955], ["Dy", 0.7068, 0.7662, 0.8236], ["O", 0.2545, 0.4035, 0.8507], ["Zn", 0.2114, 0.752, 0.8222], ["Dy", 0.7416, 0.0462, 0.6178], ["O", 0.9119, 0.4514, 0.5671], ["Dy", 0.5442, 0.5325, 0.9267], ["O", 0.3776, 0.5197, 0.5723], ["O", 0.8043, 0.8561, 0.8769], ["O", 0.5958, 0.6988, 0.775], ["O", 0.2567, 0.7348, 0.5061], ["O", 0.5853, 0.9268, 0.8141], ["O", 0.7567, 0.6454, 0.4933], ["O", 0.3836, 0.8823, 0.971], ["Dy", 0.1647, 0.8442, 0.6605], ["Zn", 0.6889, 0.5057, 0.8474], ["O", 0.103, 0.2325, 0.657], ["O", 0.545, 0.4326, 0.6361], ["O", 0.9144, 0.1199, 0.6276], ["O", 0.4435, 0.2526, 0.8018], ["Zn", 0.5264, 0.5528, 0.5885], ["O", 0.0067, 0.453, 0.6497], ["Dy", 0.7174, 0.5198, 0.6422], ["Dy", 0.4851, 0.256, 0.5181], ["Dy", 0.7619, 0.4856, 0.526], ["O", 0.6425, 0.926, 0.7266], ["Dy", 0.1887, 0.5464, 0.8881], ["O", 0.1854, 0.3854, 0.5545], ["O", 0.7355, 0.5751, 0.9489], ["O", 0.5905, 0.407, 0.7263], ["Dy", 0.9588, 0.8528, 0.758], ["O", 0.6476, 0.3458, 0.5033], ["O", 0.8268, 0.1616, 0.8094], ["Zn", 0.3175, 0.048, 0.5437], ["O", 0.4404, 0.8598, 0.6905], ["O", 0.5436, 0.723, 0.9475], ["Dy", 0.9431, 0.3059, 0.6148], ["O", 0.0641, 0.9518, 0.5171], ["O", 0.4237, 0.9365, 0.5542], ["O", 0.4392, 0.0639, 0.6378], ["O", 0.6409, 0.6443, 0.6883], ["O", 0.0472, 0.0213, 0.756], ["Dy", 0.2337, 0.6469, 0.7408], ["O", 0.3142, 0.7906, 0.777], ["O", 0.1166, 0.6607, 0.6535], ["O", 0.6973, 0.4068, 0.7987], ["O", 0.0948, 0.5006, 0.4922], ["O", 0.2594, 0.0078, 0.8182], ["O", 0.6248, 0.131, 0.5756], ["Dy", 0.2276, 0.9542, 0.7557], ["O", 0.6572, 0.6492, 0.8759], ["Dy", 0.3428, 0.2245, 0.7472], ["O", 0.4759, 0.694, 0.6173], ["O", 0.0816, 0.5242, 0.7369], ["O", 0.066, 0.4214, 0.9148], ["O", 0.4021, 0.0402, 0.7525], ["Dy", 0.0104, 0.181, 0.788], ["O", 0.8799, 0.3903, 0.4782], ["Dy", 0.1941, 0.0552, 0.8777], ["O", 0.989, 0.3805, 0.8048], ["Dy", 0.4107, 0.3238, 0.8609], ["O", 0.8247, 0.3786, 0.879], ["Dy", 0.4347, 0.4418, 0.6916], ["Dy", 0.3644, 0.7727, 0.9138], ["O", 0.7698, 0.338, 0.6365], ["O", 0.2774, 0.4325, 0.6476], ["O", 0.8585, 0.7077, 0.7332], ["Dy", 0.0064, 0.0475, 0.5726], ["O", 0.0784, 0.1762, 0.8498], ["O", 0.4013, 0.2432, 0.6851], ["Dy", 0.1455, 0.8027, 0.5554], ["Dy", 0.5446, 0.2412, 0.6235], ["Dy", 0.7472, 0.0296, 0.8501], ["O", 0.8884, 0.1919, 0.7247], ["Zn", 0.8303, 0.3309, 0.8189], ["Dy", 0.4626, 0.7773, 0.516], ["O", 0.6277, 0.8572, 0.5251], ["O", 0.5873, 0.1369, 0.9659], ["Zn", 0.3096, 0.3799, 0.5934], ["O", 0.0538, 0.903, 0.6142], ["Dy", 0.7003, 0.5593, 0.7498], ["Dy", 0.1768, 0.4091, 0.7922], ["O", 0.1616, 0.6146, 0.9616], ["O", 0.8741, 0.9463, 0.7008], ["Dy", 0.2704, 0.1413, 0.6421]]}, "definitions": "The barrier for holes is the channel's valence edge less the insulator's, and that for electrons is the insulator's conduction edge less the channel's. By our own rule, the glass's valence edge passes over one filled level for every 20 anions, which in oxides usually puts it 0.2 to 0.7 eV under the highest, and with nitrogen can put it further. Its conduction edge passes over up to as many empty levels that are spread over fewer than ten atoms.", "run_times": ["r²SCAN and HSE06 on the channel's crystal in our DFT code (8 atoms): 28 s on 16 vCPUs (AMD EPYC).", "melt, quench and vibrations of the glass with PET-MAD, 6 runs (108 atoms): 1,653 to 3,353 s each on 4 vCPUs (AMD EPYC).", "r²SCAN relaxation of the glass in our DFT code, 6 runs (108 atoms): 165 to 461 s each on 16 vCPUs (AMD EPYC, Intel Xeon).", "levels of the glass in our DFT code, once with HSE06 and twice with dielectric-dependent PBE0, 6 runs (108 atoms): 249 to 679 s each on 16 vCPUs (AMD EPYC, Intel Xeon).", "melt and quench of the insulator on the channel with PET-MAD, 10 runs (244 atoms): 631 to 1,243 s each on 16 vCPUs (AMD EPYC, Intel Xeon).", "r²SCAN relaxation of the stack in our DFT code, 10 runs (244 atoms): 230 to 444 s each on 16 vCPUs (AMD EPYC, Intel Xeon)."]}